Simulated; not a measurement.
{"formula": "Na3Cu2SbO6", "space_group": "C2/m", "property": "Bader charges", "method": {"name": "r²SCAN+U (U = 3 eV on Cu), with Bader's analysis of the density", "program": "our DFT code", "known_error": "In our tests on over 100 crystals, our DFT code's and VASP's mean charges of an element differed by 0.01 e in the median, and by about 0.3 e at most, in perchlorates, where our DFT code's match a calculation with all the electrons."}, "notes": ["A Bader charge is not an oxidation state: in a salt it's usually smaller, and in an alloy it also counts how the atoms share the space.", "Our own script averages the atoms' charges, and gives any maximum of the density on a bond between two like atoms of a non-metal or metalloid to those atoms.", "The values leave out spin–orbit coupling.", "The remaining notes are on the crystal's structure and ground state.", "In our tests on ten oxides and oxychlorides of divalent Cu, the gap in r²SCAN with a U missed measured ones by 0.4 eV on average, and was from 1.0 too narrow to 0.4 too wide.", "r²SCAN+U can choose the wrong magnetic order, or give one to a crystal that really has none."], "values": {"mean_charges_e": {"Na": 0.87, "Cu": 1.16, "Sb": 2.97, "O": -1.32}, "mean_basin_volumes_Å3": {"Na": 7.8, "Cu": 9.9, "Sb": 9.1, "O": 13.7}}, "structure": {"cell": {"a": 5.698, "b": 8.854, "c": 5.815, "beta": 113.56}, "sites": [["Na", "2a", 0, 0, 0], ["Na", "4g", 0, 0.3271, 0], ["Cu", "4h", 0, 0.1665, 0.5], ["Sb", "2d", 0, 0.5, 0.5], ["O", "4i", 0.246, 0, 0.6757], ["O", "8j", 0.202, 0.3363, 0.7224]], "relaxed_in": "r²SCAN+U (U = 3 eV on Cu)", "starting_structure": "a calculated one from the Materials Project"}, "ground_state": {"method": "r²SCAN+U", "program": "our DFT code", "energy_above_hull_meV_per_atom": 0, "magnetic_order": "antiferromagnetic"}, "run_times": {"this_property": ["Our DFT code, r²SCAN+U single point with Bader charges (24 atoms, 180 k-points, spin-polarised): 76 s on 16 vCPUs (AMD EPYC)."]}}